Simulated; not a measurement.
{"formula": "K3CeZr2Se6", "space_group": "C2/m", "property": "band gap", "method": {"name": "HSE06, without phonons or spin–orbit coupling", "program": "dft", "known_error": "In our tests HSE06 left no gap in two magnets that are measured to have one of about 1 eV or more."}, "notes": ["The calculation keeps the crystal's symmetry, so it could miss a gap that needs orbitals or charges to order, or atoms to pair.", "The remaining notes are on the crystal's structure and ground state.", "r²SCAN leaves the 4f electron of trivalent Ce at the Fermi level, which can make an insulator a metal. A partly filled 4f shell has several states in r²SCAN, and a calculation can end in one that is up to 0.1 eV per atom above the lowest.", "r²SCAN+rVV10 can give a metal moments that are too large, or that the real one lacks, and can choose the wrong order."], "caution": "The crystal's structure or ground state is in some doubt; see the notes after the results.", "values": {"band_gap_eV": 0.0}, "structure": {"cell": {"a": 6.981, "b": 12.217, "c": 7.998, "beta": 107.36}, "sites": [["K", "2a", 0, 0, 0], ["K", "4g", 0, 0.3404, 0], ["Ce", "2d", 0, 0.5, 0.5], ["Zr", "4h", 0, 0.1716, 0.5], ["Se", "4i", 0.2136, 0, 0.7037], ["Se", "8j", 0.2464, 0.3236, 0.7105]], "relaxed_in": "r²SCAN+rVV10", "starting_structure": "a calculated one from the Alexandria database"}, "ground_state": {"method": "r²SCAN+rVV10", "program": "dft", "energy_above_hull_meV_per_atom": 42, "band_gap_eV": 0.0, "magnetic_order": "antiferromagnetic", "kind_of_order_is_decided_in_this_method": false}, "notes_on_the_results": {"notes": ["The moments change markedly in HSE06: one on Ce is 1.02 μB and has turned over, against 1.01 μB in r²SCAN+rVV10.", "The remaining notes are on the crystal's structure and ground state.", "The magnetic order is undecided, since the lowest states are too close to rank with confidence.", "In its magnetic order, a distortion strains the crystal by up to 1.0% and shifts atoms by up to 0.09 Å, which is averaged out in the structure that is given."]}, "run_times": {"this_property": ["HSE06 single point with band energies (24 atoms, 18 k-points, bands at 14 k-points, spin-polarised): 2.1 h on 32 vCPUs (Intel Xeon).", "PBEsol+U single point, 2 runs (24 atoms, 6 k-points, spin-polarised): 1.9 to 4.1 min each on 4 vCPUs (Intel Xeon).", "PBEsol+U search for the lowest filling of the orbitals (24 atoms, 6 k-points, spin-polarised, light settings): 3.2 min on 4 vCPUs (Intel Xeon).", "HSE06 single point with band energies, with its SCF unconverged, 2 runs (24 atoms, 18 k-points, bands at 14 k-points, spin-polarised): 12 to 22 min each on 32 vCPUs (Intel Xeon).", "Together these used 86 vCPU-hours."]}}